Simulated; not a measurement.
{"formula": "Mg2Sn", "space_group": "Fm-3m", "property": "relaxed structure and ground state", "method": {"name": "optB86b-vdW", "program": "VASP 6.6.1", "in_general": "The crystal is relaxed with density functional theory in VASP, a plane-wave PAW code, using optB86b-vdW, a nonlocal van der Waals functional, with spin. DFT starts from a learned potential's guess (PET-MAD or PET-OMat) where that lies near the starting structure, and from the starting structure too where the guess goes far. A few collinear magnetic orders are tried wherever a moment survives, and the relaxation keeps the starting symmetry unless such an order lowers it. All this is at 0 K, for perfectly ordered crystals, without zero-point energy, spin–orbit coupling or a Hubbard U. VASP gives the energies, forces and stresses, and our own optimiser moves the atoms and the cell, with the stress corrected for the finite cutoff."}, "structure": {"cell": {"a": 6.77}, "sites": [["Mg", "8c", 0.25, 0.25, 0.25], ["Sn", "4a", 0, 0, 0]], "relaxed_in": "optB86b-vdW", "starting_structure": "a measured one from the Crystallography Open Database", "before_relaxation": {"space_group": "Fm-3m", "cell": {"a": 6.759}, "sites": [["Mg", "8c", 0.25, 0.25, 0.25], ["Sn", "4a", 0, 0, 0]]}}, "values": {"volume_Å3_per_atom": 25.85, "density_g_per_cm3": 3.58, "formation_energy_eV_per_atom": -0.22, "band_gap_eV": 0.0, "magnetic_order": "none"}, "measured": ["Measured at an unlisted temperature: a = 6.759 Å (Brauer and Tiesler, Zeitschrift für anorganische und allgemeine Chemie 262, 319, 1950; COD 1537878). The relaxed volume is 0.5% larger."], "notes_on_the_results": {"notes": ["Relaxed Mg₂Sn: space group Fm-3m, 3 atoms in the primitive cell, 25.85 Å³ per atom, 3.58 g/cm³", "Neighbours: Mg has 4 Sn at 2.93 Å and 6 Mg at 3.38 Å. Sn has 8 Mg at 2.93 Å [cube].", "Formation energy: −0.220 eV per atom, from hcp Mg (space group P6_3/mmc) and white Sn (space group I4_1/amd; optB86b-vdW puts this form 23 meV per atom lower than grey Sn).", "Magnetism: no moments survive from a start with parallel spins.", "Band gap (optB86b-vdW): none, as the valence and conduction bands overlap, by at least 0.11 eV. The density of states at the Fermi level, averaged over about 0.1 eV, is 0.06 per eV per atom."]}, "run_times": {"this_calculation": ["VASP, optB86b-vdW single point (3 atoms, 4×4×4 k-mesh, spin-polarised, light settings): 16 s on 16 vCPUs (AMD EPYC).", "The learned potential PET-OMat, finite-difference Hessian to precondition DFT's relaxation, 2 runs (3 atoms): 8 to 9 s each on 4 vCPUs (AMD EPYC).", "VASP, optB86b-vdW relaxation, 2 runs (3 atoms, 3 steps): 68 s (11×11×11 k-mesh) and 70 s (7×7×7 k-mesh) on 16 vCPUs (AMD EPYC).", "VASP, optB86b-vdW single point with band energies (3 atoms, 8×8×8 k-mesh, bands at 259 k-points): 54 s on 16 vCPUs (Intel Xeon).", "Together these used 57 vCPU-minutes."]}}